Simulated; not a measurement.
{"formula": "SbOF", "space_group": "Pnma", "property": "orbital make-up of the electronic states", "method": {"name": "r²SCAN+rVV10, with Löwdin's projections of the states", "program": "our DFT code", "known_error": "In our tests on 61 crystals, our DFT code and VASP agreed within 0.05 eV on a centre and 1 point on a share nine times in ten, but another choice of orbitals often changes a share by 10 to 60% of itself, and typically moves a centre by 0.1 eV, or by 0.3 for an early metal's d and 0.7 for a metal's p."}, "notes": ["Our DFT code projects the states on free atoms' orbitals, made orthogonal by Löwdin's method, and our own script averages over energy, so counts and shares are approximate.", "A shell's centre is the mean energy of the middle 80% of its filled states, over all its element's atoms, and its marks are the means around their 10% and 90% points. Its count includes its share of the bonds, so a formally empty shell has one too.", "What a shell has below the lowest energy that is counted, as in the 2s bands of N, O and F, is left out, so its count can be short.", "Energies are from the valence-band top, and states are counted down to −12 eV, or −17 for Sb 5s. A shell may have gaps between its marks, so its centre is a mean and needn't be a level. Weight in a distant band can pull a mark far out, and the centre too.", "The shares of the highest filled and the lowest empty state are means over any states that are degenerate with them. Those within 0.3 eV can differ, since a flatter band nearby can outweigh that state.", "The rest of the states lies in shells that aren't named, such as most elements' outer s, or in no orbital, as between the atoms.", "These states are calculated without spin–orbit coupling, which would split Sb 5p.", "The remaining notes are on the crystal's structure and ground state.", "The gap in r²SCAN+rVV10 is typically 20 to 30% too narrow, by our tests."], "structure": {"cell": {"a": 8.86, "b": 4.074, "c": 5.361}, "sites": [["Sb", "4c", 0.0718, 0.25, 0.2188], ["O", "4c", 0.4426, 0.25, 0.5891], ["F", "4c", 0.2666, 0.25, 0.0428]], "relaxed_in": "r²SCAN+rVV10", "starting_structure": "a measured one from the Crystallography Open Database"}, "values": {"filled_shells": {"Sb 5s": {"electrons_per_atom": 1.6, "centre_eV": -6.09, "lower_mark_eV": -9.5, "upper_mark_eV": -0.8}, "Sb 5p": {"electrons_per_atom": 1.4, "centre_eV": -3.77, "lower_mark_eV": -6.1, "upper_mark_eV": -0.8}, "O 2p": {"electrons_per_atom": 5.0, "centre_eV": -3.35, "lower_mark_eV": -7.3, "upper_mark_eV": -1.1}, "F 2p": {"electrons_per_atom": 5.6, "centre_eV": -4.47, "lower_mark_eV": -6.5, "upper_mark_eV": -3.0}}, "shares_within_0.3_eV_of_the_valence_band_top_percent": {"O 2p": 36, "Sb 5s": 29, "Sb 5p": 24, "F 2p": 8, "the rest": 2}, "shares_within_0.3_eV_of_the_conduction_band_bottom_percent": {"Sb 5p": 73, "O 2p": 6, "F 2p": 5, "Sb 5s": 2, "the rest": 14}, "shares_of_the_highest_filled_state_percent": {"O 2p": 37, "Sb 5s": 31, "Sb 5p": 21, "F 2p": 9, "the rest": 3}, "shares_of_the_lowest_empty_state_percent": {"Sb 5p": 73, "F 2p": 6, "O 2p": 4, "Sb 5s": 2, "the rest": 15}}, "ground_state": {"method": "r²SCAN+rVV10", "program": "our DFT code", "energy_above_hull_meV_per_atom": 0, "magnetic_order": "none"}, "run_times": {"this_property": ["Our DFT code, r²SCAN+rVV10 single point with density of states (12 atoms, 90 k-points, 1,078-point k-mesh for the density of states): 14 s on 16 vCPUs (AMD EPYC)."]}}